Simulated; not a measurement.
{"formula": "Ba4Bi2O9", "space_group": "P-1", "property": "vacancy", "of": {"defect": "O vacancy", "charge": 0}, "method": {"name": "r²SCAN supercell, relaxed in a fixed cell", "program": "dft", "known_error": "In 25 pure metals the vacancy's energy was 0.3 eV from the measured one on average and up to 1.1 eV off, and O's in twelve oxides 0.8 eV and up to 1.9; no alloy or metallic compound was checked, and of magnetic compounds only two oxides, whose O vacancies were 0.3 and 0.9 eV too high."}, "notes": ["Only the neutral defect was calculated, though in a crystal with a gap a charged one may cost less.", "An element's sites are numbered in the order in which the structure lists them.", "The values leave out spin–orbit coupling.", "The remaining notes are on the crystal's structure and ground state.", "The gap in r²SCAN is typically 20 to 30% too narrow, by our tests."], "values": {"formation_energy_with_its_atom_put_in_its_element_eV": null, "element_as": null, "change_of_net_moment_muB": null}, "structure": {"cell": {"a": 6.242, "b": 8.797, "c": 11.012, "alpha": 113.94, "beta": 105.86, "gamma": 90.93}, "sites": [["Ba", "2i", 0.151, 0.3879, 0.3097], ["Ba", "2i", 0.1507, 0.9104, 0.3111], ["Ba", "2i", 0.3263, 0.3265, 0.6594], ["Ba", "2i", 0.4948, 0.7435, 0.9952], ["Bi", "1a", 0, 0, 0], ["Bi", "1c", 0, 0.5, 0], ["Bi", "2i", 0.3484, 0.8445, 0.6771], ["O", "2i", 0.0547, 0.7604, 1.0048], ["O", "2i", 0.0675, 0.8115, 0.5141], ["O", "2i", 0.1261, 0.9347, 0.8263], ["O", "2i", 0.2238, 0.425, 0.8883], ["O", "2i", 0.2553, 0.5732, 0.1871], ["O", "2i", 0.2858, 0.6229, 0.687], ["O", "2i", 0.3267, 0.112, 0.1364], ["O", "2i", 0.4318, 0.2324, 0.4375], ["O", "2i", 0.4349, 0.0906, 0.7291]], "relaxed_in": "r²SCAN", "starting_structure": "a guess, made by putting other elements into another crystal's structure, and relaxing or resizing it with learned potentials"}, "ground_state": {"method": "r²SCAN", "program": "dft", "energy_above_hull_meV_per_atom": 0, "magnetic_order": "none"}, "notes_on_the_results": {"notes": ["Its energy isn't settled. Of the 32 atoms over 5.0 Å away, it moves 12 by more than the 0.5 Å that is allowed. The largest such move is O's 0.74 Å, so the supercell may be too small for it, or the crystal unstable. The crystal itself has a lower form, into which the defect lets it relax. With the atom put back, the supercell of 60 atoms relaxes to 4 meV per atom under the crystal, or 0.24 eV in all. There O has moved furthest, by 1.09 Å, and to within 0.1 Å the space group is P-1. In a supercell of 60 atoms that repeats every 10.7 Å, the calculation gave 0.84 eV for the vacancy on O1, against O₂ molecules. The vacancy is set against the supercell relaxed without it, which lies 0.24 eV under the undistorted crystal. A lone vacancy's energy in this crystal may be very different, so nothing here counts as a value. A learned potential (PET-OMat) finds the crystal itself ready to distort, as DFT does, so DFT started from the undistorted crystal. Other minima weren't looked for, and one may be lower."]}, "run_times": {"this_property": ["The learned potential PET-OMat, relaxations of a supercell with a vacancy (59 atoms, 9 defect positions): 2.6 min on 16 vCPUs (AMD EPYC).", "r²SCAN relaxation in a fixed cell, 10 runs (8 k-points): from 67 s (59 atoms, 15 steps) to 4.5 min (59 atoms, 42 steps) on 16 vCPUs (Intel Xeon), summing to 19 min.", "r²SCAN single point, 22 runs: from 23 s (30 atoms, 54 k-points) to 1.8 min (59 atoms, 3×3×3 k-mesh) on 16 vCPUs, summing to 18 min.", "r²SCAN single point (30 atoms, 16 k-points): 28 s on 4 vCPUs (Intel Xeon).", "Together these used 11 vCPU-hours.", "Its runs, timed or not, include those on the perfect crystal, but not any shared ones behind its element's energy."]}}